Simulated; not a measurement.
{"formula": "RbCu2VS4", "space_group": "Ama2", "property": "point defect", "of": {"defect": "Si on V's site"}, "method": {"name": "HSE06 supercell at one k-point, with the atoms held where r²SCAN left them after a search in PBEsol, and corrected for its size", "program": "VASP 6.6.1, with our DFT code for the band gap and the permittivities, and pydefect 0.10.1 for the correction"}, "notes": ["Charges from +3 to −1 were calculated, in a supercell of 64 atoms whose images lie 12.1 Å apart. There, at one mean-value k-point, away from Γ, VASP relaxed 16 defect structures with PBEsol, and then, with r²SCAN, the best at each charge that the defect held. A relaxation stops, often at its first step in the second functional, once it is predicted to gain under 4 meV more in the first or 8 meV in the second, and that gain is counted. One that runs out of steps may have up to 50 meV left. The size correction (after Kumagai and Oba) uses a static permittivity of 7.5 to 8.7 by axis.", "Only the nearest neighbours are listed, so longer bonds may be left out.", "The remaining notes are on the crystal's structure and ground state.", "r²SCAN puts Cu's and Ag's filled d levels too high, so such a compound's gap is typically 0.6 to 1.1 eV too narrow, and can close."], "values": {"host_band_gap_eV": 2.15, "stable_charges": [0, -1], "transition_levels": [{"charges": "0/-1", "above_valence_band_eV": 0.52, "below_conduction_band_eV": 1.63}]}, "structure": {"cell": {"a": 7.404, "b": 18.397, "c": 5.391}, "sites": [["Rb", "4b", 0.25, 0.1826, 0], ["Cu", "4a", 0, 0, 0.2629], ["Cu", "4b", 0.25, 0.396, 0.2464], ["V", "4b", 0.25, 0.3934, 0.7468], ["S", "4b", 0.25, 0.2991, 0.5096], ["S", "4b", 0.25, 0.4927, 0.5137], ["S", "8c", 0.0095, 0.3942, 0.9814]], "relaxed_in": "r²SCAN", "starting_structure": "a measured one from the Crystallography Open Database"}, "ground_state": {"method": "r²SCAN", "program": "our DFT code", "energy_above_hull_meV_per_atom": 0, "magnetic_order": "none"}, "notes_on_the_results": {"notes": ["VASP then ran HSE06 on four of the defect's structures and on the perfect cell, with the atoms held. Those are the states that were stable in r²SCAN or might become so, and the hybrid hasn't tested any other charge. The valence-band top is the perfect cell's highest level, moved by r²SCAN's step from its k-point to the true top, and the gap of 2.1 eV is HSE06's by our DFT code.", "As the Fermi level rises through the gap, the defect's charge goes from 0 to −1. (0/−1) lies 0.52 eV above the valence-band top and 1.63 eV below the conduction-band bottom. No positive state was found to be stable in the gap (though the crossing (+1/0) lies only 0.03 eV inside the valence band).", "Counting from the valence-band top, the study from r²SCAN's energies, in the same gap, has (0/−1) at 0.80 eV.", "At a charge of −1, it has 4 S at 2.10 to 2.16 Å, where V had 4 S at 2.15 to 2.22 Å. At a charge of 0, with one unpaired electron and 63% of the atoms' spin on one Cu and two S, it has 4 S at 2.08 to 2.18 Å, where V had 4 S at 2.15 to 2.22 Å."], "on_the_method": {"known_error": "Only two deep acceptors' levels were checked, which were 0.06 and 0.13 eV deeper than measured."}}, "run_times": {"this_property": ["Our DFT code, r²SCAN single point (16 atoms, 36 k-points): 36 s on 4 vCPUs (Intel Xeon Platinum 8259CL).", "Our DFT code, HSE06 single point with band energies (16 atoms, 48 k-points, bands at 1 k-point): 4.1 min on 16 vCPUs (AMD EPYC).", "Our DFT code, r²SCAN single point with band energies (16 atoms, 48 k-points, bands at 4 k-points): 18 s on 4 vCPUs (AMD EPYC).", "Our DFT code, r²SCAN DFPT Γ-point phonons, permittivity and Born charges with their ground state (16 atoms, 72 k-points, further k-points of its own for the field's response): 4.0 min on 4 vCPUs (AMD EPYC 9R45).", "pydefect, finite-size charge corrections, 29 runs: 2 to 3 s each on 4 vCPUs (AMD EPYC), summing to 70 s.", "Its runs, timed or not, include those on the perfect crystal, and the semilocal search for the defect's structures."]}}